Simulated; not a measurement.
{"material": "amorphous Ga₀.₉Ti₀.₁O₁.₁₃N₀.₂₈ on GaAs", "family": "amorphous insulators on silicon, germanium and other cubic channels", "design": {"channel": "GaAs", "host": "Ga", "guest": "Ti", "share": 0.1, "nitrogen": 0.2}, "what": "one periodic stack of amorphous Ga₀.₉Ti₀.₁O₁.₁₃N₀.₂₈ and GaAs(001), with two interfaces", "formula": "Ga107Ti7As40N21O83", "method": "A stack is periodic, with two abrupt interfaces on GaAs(001), and has no native oxide, interlayer, hydrogen or fixed charge. Both of the channel's faces end in Ga. The insulator has just enough extra anions to take the electrons of the faces' cut bonds. The insulator was melted and quenched between the faces by the learned potential PET-MAD, with every mass set to 25 u, under restraints that keep the channel whole, its back bonds free of anions, the anions apart and the film unpolarised. Then r²SCAN relaxed it for up to about eight steps at one k-point, with the channel's inner planes held, and lined up the two sides by the potentials at their atoms. The insulator's edges are medians over 6 cells of the glass alone, which PET-MAD quenched and r²SCAN relaxed. They are from PBE0 with 1/ε∞ of exact exchange, in one snapshot of PET-MAD's zero-point and 300 K vibrations. The channel's edges are HSE06's at r²SCAN's lattice, with the valence edge raised as spin–orbit coupling raises r²SCAN's. The code is our DFT code, but for the channel's lattice and spin–orbit shift and the glass's ε∞, which are VASP's.", "check_against_measurements": {"summary": "This method failed its check, against internal photoemission from one group on 12 channels and photoemission from seven groups on silicon. Between channels, a change in the insulator's conduction edge over the channel's valence edge was 0.68 eV off (root mean square), where 0.5 was allowed and predicting no change gives 0.70. A change of insulator was 0.69 eV off for electrons, against 0.64, and 0.87 for holes, against 0.92. Without silica, both were about twice as far off as predicting no change. Against internal photoemission, the conduction edges of insulators other than silica lay 0.5 eV too low on silicon, on average, and 0.5 eV too high on germanium. Barriers for holes were 0.7 eV too high on average, and Al₂O₃'s and HfO₂'s on silicon 0.9 to 2.3 eV too high. Nine of the alloy channels weren't compared, SiGe among them. The channel's gap, which the barrier for electrons subtracts, is unchecked, as are the density, the permittivity and the bonds.", "properties": {}}, "caveats": ["The potential feels no long-range field, and it sets where the ions near the interface end up, and so the interface's dipole. Melting eight pairs again in r²SCAN moved their mean barriers by up to 0.7 eV, and the standard errors leave that out.", "A stack has a gap if r²SCAN gives it over 0.3 eV at its one k-point. The others are averaged in, and the mean is unsound if they are the majority.", "By our own rule, a cell is partly crystallised if its cations' strongest Bragg peak is over half a perfect crystal's. Glassy ones have 0.15 to 0.4 of it, and some lie between.", "The hybrid's gaps of these glasses can miss those of real films by about 2 eV either way. Silica's is 9.9 eV against a measured 8.9 (Afanas'ev and Stesmans, 2000)."], "this_stack": {"electron_barrier_ev": 0.174, "hole_barrier_ev": 2.553, "r2scan_gap_at_one_k_point_ev": 1.212}, "mean_of_all_stacks": {"electron_barrier_ev": 0.167, "hole_barrier_ev": 2.562, "percent_with_a_gap": 100.0}, "partly_crystallised": false, "strongest_bragg_peak_of_the_cations": 0.197, "mean_atom_of_the_channel_faces": {"bonds_to_insulator_anions": 2.0, "bonds_to_insulator_cations": 0.438, "bonds_along_the_face": 0.0, "share_with_under_four_bonds": 0.0}, "largest_force_left_ev_angstrom": 0.12, "quench_ps": 15.3, "structure_from_learned_potential": {"lattice_angstrom": [[11.336, 0.0, 0.0], [0.0, 11.336, 0.0], [0.0, 0.0, 32.752]], "sites_fractional": [["Ga", 0.0057, 0.0226, 0.4396], ["Ga", 0.2918, 0.2788, 0.4289], ["Ga", 0.9983, 0.5128, 0.4331], ["Ga", 0.2975, 0.7885, 0.4363], ["Ga", 0.5026, 0.005, 0.4361], ["Ga", 0.8021, 0.2898, 0.4383], ["Ga", 0.4961, 0.4984, 0.4339], ["Ga", 0.7219, 0.7007, 0.4322], ["As", 0.1319, 0.3803, 0.3907], ["As", 0.3907, 0.1303, 0.3877], ["As", 0.1311, 0.8838, 0.3978], ["As", 0.3821, 0.6354, 0.3899], ["As", 0.632, 0.3709, 0.394], ["As", 0.879, 0.1322, 0.3916], ["As", 0.6285, 0.8716, 0.3946], ["As", 0.8755, 0.6252, 0.3869], ["Ga", 0.0056, 0.2538, 0.3473], ["Ga", 0.2518, 0.0054, 0.3482], ["Ga", 0.0036, 0.7562, 0.3482], ["Ga", 0.2534, 0.5054, 0.3472], ["Ga", 0.5116, 0.2556, 0.3457], ["Ga", 0.7523, 0.001, 0.3491], ["Ga", 0.5059, 0.7557, 0.3464], ["Ga", 0.7481, 0.4966, 0.3467], ["As", 0.125, 0.125, 0.3029], ["As", 0.375, 0.375, 0.3029], ["As", 0.125, 0.625, 0.3029], ["As", 0.375, 0.875, 0.3029], ["As", 0.625, 0.125, 0.3029], ["As", 0.875, 0.375, 0.3029], ["As", 0.625, 0.625, 0.3029], ["As", 0.875, 0.875, 0.3029], ["Ga", 0.0, 0.0, 0.2596], ["Ga", 0.25, 0.25, 0.2596], ["Ga", 0.0, 0.5, 0.2596], ["Ga", 0.25, 0.75, 0.2596], ["Ga", 0.5, 0.0, 0.2596], ["Ga", 0.75, 0.25, 0.2596], ["Ga", 0.5, 0.5, 0.2596], ["Ga", 0.75, 0.75, 0.2596], ["As", 0.125, 0.375, 0.2163], ["As", 0.375, 0.125, 0.2163], ["As", 0.125, 0.875, 0.2163], ["As", 0.375, 0.625, 0.2163], ["As", 0.625, 0.375, 0.2163], ["As", 0.875, 0.125, 0.2163], ["As", 0.625, 0.875, 0.2163], ["As", 0.875, 0.625, 0.2163], ["Ga", 0.0, 0.25, 0.1731], ["Ga", 0.25, 0.0, 0.1731], ["Ga", 0.0, 0.75, 0.1731], ["Ga", 0.25, 0.5, 0.1731], ["Ga", 0.5, 0.25, 0.1731], ["Ga", 0.75, 0.0, 0.1731], ["Ga", 0.5, 0.75, 0.1731], ["Ga", 0.75, 0.5, 0.1731], ["As", 0.125, 0.125, 0.1298], ["As", 0.375, 0.375, 0.1298], ["As", 0.125, 0.625, 0.1298], ["As", 0.375, 0.875, 0.1298], ["As", 0.625, 0.125, 0.1298], ["As", 0.875, 0.375, 0.1298], ["As", 0.625, 0.625, 0.1298], ["As", 0.875, 0.875, 0.1298], ["Ga", 0.0049, 0.0008, 0.0852], ["Ga", 0.246, 0.249, 0.0879], ["Ga", 0.9995, 0.5041, 0.0842], ["Ga", 0.2507, 0.7469, 0.0842], ["Ga", 0.5024, 0.9983, 0.0854], ["Ga", 0.7483, 0.2538, 0.0871], ["Ga", 0.5046, 0.4992, 0.0839], ["Ga", 0.7494, 0.7499, 0.0854], ["As", 0.1302, 0.3744, 0.0434], ["As", 0.3613, 0.115, 0.0454], ["As", 0.131, 0.877, 0.0378], ["As", 0.3788, 0.6254, 0.0394], ["As", 0.6366, 0.377, 0.0393], ["As", 0.8812, 0.1359, 0.0462], ["As", 0.6341, 0.8802, 0.0394], ["As", 0.8734, 0.6348, 0.039], ["Ga", 0.9924, 0.2676, 0.9989], ["Ga", 0.2737, 0.9778, 0.991], ["Ga", 0.9788, 0.7854, 0.9955], ["Ga", 0.2838, 0.4641, 0.9999], ["Ga", 0.4847, 0.2483, 0.0096], ["Ga", 0.7775, 0.0064, 0.0001], ["Ga", 0.4972, 0.7627, 0.9969], ["Ga", 0.7831, 0.4945, 0.9898], ["O", 0.2156, 0.6872, 0.8168], ["O", 0.2979, 0.1788, 0.4802], ["O", 0.7798, 0.2204, 0.4925], ["Ga", 0.609, 0.8631, 0.6652], ["O", 0.6871, 0.0284, 0.7602], ["O", 0.4506, 0.5168, 0.883], ["O", 0.3119, 0.6061, 0.7384], ["O", 0.5361, 0.8436, 0.6144], ["Ga", 0.4052, 0.3866, 0.8471], ["Ga", 0.3995, 0.9151, 0.5929], ["O", 0.0268, 0.1549, 0.4797], ["Ti", 0.4911, 0.1236, 0.6706], ["O", 0.1035, 0.8294, 0.8855], ["O", 0.6105, 0.6978, 0.6806], ["O", 0.017, 0.5221, 0.8906], ["N", 0.9427, 0.795, 0.5511], ["N", 0.013, 0.0737, 0.8858], ["Ga", 0.892, 0.4319, 0.5807], ["O", 0.9946, 0.3306, 0.5503], ["Ga", 0.9923, 0.4483, 0.7315], ["Ga", 0.6445, 0.9828, 0.8518], ["Ga", 0.3791, 0.4576, 0.7505], ["Ga", 0.887, 0.1054, 0.5053], ["O", 0.4291, 0.0597, 0.7782], ["O", 0.1683, 0.9186, 0.685], ["Ga", 0.636, 0.7769, 0.5748], ["O", 0.2832, 0.2863, 0.9156], ["Ga", 0.6598, 0.5816, 0.6431], ["O", 0.9006, 0.9219, 0.9725], ["N", 0.2745, 0.021, 0.932], ["Ga", 0.5362, 0.7859, 0.906], ["N", 0.4219, 0.0328, 0.548], ["Ga", 0.0051, 0.2298, 0.665], ["O", 0.0886, 0.7248, 0.7378], ["O", 0.2492, 0.8784, 0.7643], ["Ga", 0.8884, 0.9654, 0.671], ["O", 0.5489, 0.6916, 0.9508], ["O", 0.5699, 0.8816, 0.8135], ["O", 0.5726, 0.0822, 0.4771], ["Ga", 0.7145, 0.1734, 0.7831], ["Ga", 0.0677, 0.6779, 0.9064], ["N", 0.7753, 0.3125, 0.5915], ["O", 0.1695, 0.1105, 0.7598], ["O", 0.2244, 0.9911, 0.844], ["O", 0.4307, 0.6632, 0.8136], ["O", 0.4403, 0.3075, 0.5516], ["Ga", 0.8197, 0.8473, 0.5134], ["Ga", 0.6428, 0.3754, 0.7119], ["Ga", 0.5618, 0.6543, 0.7319], ["O", 0.7201, 0.4501, 0.6693], ["O", 0.4711, 0.2573, 0.8691], ["Ga", 0.0569, 0.952, 0.849], ["N", 0.3395, 0.7732, 0.5691], ["Ga", 0.0975, 0.8966, 0.7385], ["O", 0.9461, 0.5649, 0.6127], ["Ga", 0.0836, 0.5123, 0.6382], ["N", 0.5828, 0.6416, 0.5436], ["N", 0.253, 0.4454, 0.8461], ["O", 0.0736, 0.302, 0.8998], ["Ti", 0.176, 0.4317, 0.9044], ["O", 0.7647, 0.5387, 0.9321], ["O", 0.6263, 0.2417, 0.6815], ["Ga", 0.2466, 0.2105, 0.7226], ["O", 0.4066, 0.3688, 0.9812], ["O", 0.798, 0.8129, 0.7524], ["O", 0.6678, 0.4344, 0.8489], ["Ti", 0.8249, 0.6624, 0.7676], ["O", 0.0584, 0.1468, 0.9653], ["O", 0.4964, 0.1589, 0.9594], ["Ga", 0.2585, 0.6237, 0.5907], ["N", 0.5722, 0.9476, 0.9022], ["O", 0.1363, 0.9449, 0.606], ["O", 0.5325, 0.9792, 0.6969], ["O", 0.9557, 0.9768, 0.7241], ["Ga", 0.014, 0.1735, 0.7656], ["O", 0.6892, 0.3304, 0.7648], ["Ga", 0.3337, 0.7402, 0.7752], ["Ga", 0.6278, 0.4605, 0.7963], ["O", 0.7434, 0.9315, 0.6524], ["Ga", 0.9904, 0.6427, 0.5207], ["Ga", 0.1162, 0.8186, 0.6432], ["O", 0.8648, 0.5435, 0.7333], ["O", 0.8732, 0.1299, 0.7865], ["O", 0.8045, 0.7064, 0.4835], ["Ga", 0.6215, 0.524, 0.8996], ["Ga", 0.1872, 0.6368, 0.7022], ["Ti", 0.8441, 0.9494, 0.7806], ["Ga", 0.4316, 0.6878, 0.5292], ["N", 0.8786, 0.3628, 0.9689], ["O", 0.1386, 0.6582, 0.5515], ["N", 0.6588, 0.6181, 0.7796], ["Ga", 0.3424, 0.3159, 0.5076], ["O", 0.5159, 0.2153, 0.6195], ["Ga", 0.0437, 0.9436, 0.557], ["O", 0.7951, 0.9376, 0.8324], ["Ga", 0.027, 0.322, 0.4939], ["Ti", 0.3265, 0.6223, 0.8602], ["N", 0.1603, 0.9377, 0.5146], ["N", 0.3703, 0.0437, 0.6322], ["Ga", 0.646, 0.3266, 0.6298], ["Ga", 0.2848, 0.0155, 0.7925], ["O", 0.3953, 0.2002, 0.7032], ["Ga", 0.1715, 0.1618, 0.9204], ["Ga", 0.64, 0.2813, 0.8698], ["Ga", 0.4481, 0.294, 0.9282], ["O", 0.4693, 0.4135, 0.7954], ["O", 0.6686, 0.15, 0.8376], ["O", 0.0266, 0.3517, 0.6279], ["O", 0.1616, 0.1768, 0.6749], ["Ga", 0.2105, 0.0408, 0.6476], ["O", 0.8883, 0.9617, 0.4779], ["O", 0.1843, 0.4688, 0.9567], ["N", 0.9167, 0.3913, 0.4589], ["N", 0.9104, 0.1121, 0.6454], ["O", 0.9274, 0.6728, 0.809], ["Ti", 0.3917, 0.1654, 0.5849], ["O", 0.4773, 0.789, 0.7457], ["O", 0.8581, 0.5444, 0.5379], ["Ga", 0.8277, 0.1423, 0.5976], ["O", 0.7881, 0.1082, 0.9513], ["O", 0.2166, 0.6137, 0.9001], ["N", 0.6226, 0.5851, 0.4576], ["O", 0.3732, 0.9215, 0.4614], ["O", 0.104, 0.4956, 0.6943], ["O", 0.2572, 0.3476, 0.7549], ["O", 0.9996, 0.6859, 0.9545], ["O", 0.8381, 0.2993, 0.8863], ["N", 0.1857, 0.669, 0.6448], ["Ga", 0.8961, 0.4436, 0.9151], ["Ga", 0.4587, 0.0158, 0.9357], ["Ga", 0.5092, 0.4679, 0.5597], ["O", 0.5185, 0.4883, 0.7206], ["Ga", 0.302, 0.0238, 0.5032], ["O", 0.9922, 0.2848, 0.7226], ["O", 0.0136, 0.9265, 0.7959], ["Ga", 0.7011, 0.2761, 0.5387], ["O", 0.3103, 0.6978, 0.4871], ["Ti", 0.7003, 0.5738, 0.5076], ["Ga", 0.2146, 0.7893, 0.5287], ["N", 0.6752, 0.8844, 0.5355], ["O", 0.3634, 0.5402, 0.5456], ["O", 0.9538, 0.8169, 0.6462], ["O", 0.6237, 0.6821, 0.8727], ["O", 0.5637, 0.4718, 0.6134], ["O", 0.927, 0.0649, 0.5577], ["N", 0.0818, 0.593, 0.4745], ["Ga", 0.8966, 0.724, 0.603], ["Ga", 0.2603, 0.8966, 0.891], ["O", 0.6341, 0.4171, 0.5238], ["O", 0.6833, 0.1255, 0.5609], ["O", 0.7368, 0.6898, 0.6099], ["N", 0.3588, 0.4213, 0.4614], ["O", 0.2072, 0.4679, 0.603], ["Ga", 0.232, 0.5294, 0.4875], ["Ga", 0.5354, 0.9508, 0.7587], ["Ga", 0.1622, 0.3827, 0.8048], ["Ga", 0.9431, 0.0492, 0.9377], ["Ga", 0.9727, 0.2249, 0.8638], ["Ga", 0.5835, 0.7209, 0.8196], ["O", 0.0719, 0.493, 0.7786], ["O", 0.3724, 0.7786, 0.8848], ["O", 0.4168, 0.8982, 0.9774], ["O", 0.1852, 0.3758, 0.5158], ["Ga", 0.141, 0.336, 0.5777], ["O", 0.0509, 0.2632, 0.8137], ["Ga", 0.755, 0.2679, 0.9435], ["N", 0.617, 0.3451, 0.9243], ["Ga", 0.5892, 0.0211, 0.5282], ["Ga", 0.0783, 0.6542, 0.7911], ["O", 0.2359, 0.206, 0.5827]]}, "structure_after_r2scan": {"lattice_angstrom": [[11.336, 0.0, 0.0], [0.0, 11.336, 0.0], [0.0, 0.0, 32.752]], "sites_fractional": [["Ga", 0.9968, 0.015, 0.4406], ["Ga", 0.2824, 0.2749, 0.4273], ["Ga", 0.9924, 0.5063, 0.4327], ["Ga", 0.2886, 0.7839, 0.4353], ["Ga", 0.4925, 0.0013, 0.4354], ["Ga", 0.7931, 0.2847, 0.4374], ["Ga", 0.4863, 0.4922, 0.4333], ["Ga", 0.7147, 0.6959, 0.4317], ["As", 0.1261, 0.3782, 0.3897], ["As", 0.3853, 0.1283, 0.387], ["As", 0.1241, 0.8803, 0.3975], ["As", 0.3767, 0.633, 0.3894], ["As", 0.6266, 0.3679, 0.3936], ["As", 0.8741, 0.1275, 0.3915], ["As", 0.6236, 0.8688, 0.3951], ["As", 0.8716, 0.6236, 0.3872], ["Ga", 0.0008, 0.2495, 0.3471], ["Ga", 0.2478, 0.0017, 0.3481], ["Ga", 0.0006, 0.7539, 0.3481], ["Ga", 0.2504, 0.5027, 0.3467], ["Ga", 0.5084, 0.2527, 0.3453], ["Ga", 0.7488, 0.998, 0.3491], ["Ga", 0.5039, 0.7534, 0.3465], ["Ga", 0.7459, 0.4949, 0.3468], ["As", 0.125, 0.125, 0.3029], ["As", 0.375, 0.375, 0.3029], ["As", 0.125, 0.625, 0.3029], ["As", 0.375, 0.875, 0.3029], ["As", 0.625, 0.125, 0.3029], ["As", 0.875, 0.375, 0.3029], ["As", 0.625, 0.625, 0.3029], ["As", 0.875, 0.875, 0.3029], ["Ga", 0.0, 0.0, 0.2596], ["Ga", 0.25, 0.25, 0.2596], ["Ga", 0.0, 0.5, 0.2596], ["Ga", 0.25, 0.75, 0.2596], ["Ga", 0.5, 0.0, 0.2596], ["Ga", 0.75, 0.25, 0.2596], ["Ga", 0.5, 0.5, 0.2596], ["Ga", 0.75, 0.75, 0.2596], ["As", 0.125, 0.375, 0.2163], ["As", 0.375, 0.125, 0.2163], ["As", 0.125, 0.875, 0.2163], ["As", 0.375, 0.625, 0.2163], ["As", 0.625, 0.375, 0.2163], ["As", 0.875, 0.125, 0.2163], ["As", 0.625, 0.875, 0.2163], ["As", 0.875, 0.625, 0.2163], ["Ga", 0.0, 0.25, 0.1731], ["Ga", 0.25, 0.0, 0.1731], ["Ga", 0.0, 0.75, 0.1731], ["Ga", 0.25, 0.5, 0.1731], ["Ga", 0.5, 0.25, 0.1731], ["Ga", 0.75, 0.0, 0.1731], ["Ga", 0.5, 0.75, 0.1731], ["Ga", 0.75, 0.5, 0.1731], ["As", 0.125, 0.125, 0.1298], ["As", 0.375, 0.375, 0.1298], ["As", 0.125, 0.625, 0.1298], ["As", 0.375, 0.875, 0.1298], ["As", 0.625, 0.125, 0.1298], ["As", 0.875, 0.375, 0.1298], ["As", 0.625, 0.625, 0.1298], ["As", 0.875, 0.875, 0.1298], ["Ga", 0.0049, 0.9998, 0.0856], ["Ga", 0.2449, 0.2491, 0.0879], ["Ga", 0.9983, 0.5038, 0.0846], ["Ga", 0.2497, 0.7469, 0.0844], ["Ga", 0.5009, 0.9984, 0.0856], ["Ga", 0.7474, 0.2546, 0.0873], ["Ga", 0.5017, 0.5008, 0.0842], ["Ga", 0.7472, 0.751, 0.0856], ["As", 0.1244, 0.3711, 0.0432], ["As", 0.3566, 0.1116, 0.0453], ["As", 0.1258, 0.8732, 0.0377], ["As", 0.3738, 0.6233, 0.0391], ["As", 0.6322, 0.3765, 0.0393], ["As", 0.8797, 0.1344, 0.0469], ["As", 0.6292, 0.8786, 0.0391], ["As", 0.8682, 0.6309, 0.0395], ["Ga", 0.9848, 0.2642, 0.9986], ["Ga", 0.2673, 0.9734, 0.9917], ["Ga", 0.9704, 0.7798, 0.996], ["Ga", 0.2766, 0.461, 0.9999], ["Ga", 0.4802, 0.2461, 0.0102], ["Ga", 0.7733, 0.0045, 0.0018], ["Ga", 0.491, 0.7604, 0.9967], ["Ga", 0.7744, 0.4912, 0.9906], ["O", 0.196, 0.6748, 0.8169], ["O", 0.2852, 0.169, 0.4781], ["O", 0.7686, 0.2149, 0.4918], ["Ga", 0.5888, 0.8515, 0.664], ["O", 0.6657, 0.0194, 0.7591], ["O", 0.4355, 0.5104, 0.883], ["O", 0.292, 0.5937, 0.7385], ["O", 0.5184, 0.833, 0.6129], ["Ga", 0.3903, 0.3791, 0.848], ["Ga", 0.3818, 0.9056, 0.5919], ["O", 0.0137, 0.1465, 0.48], ["Ti", 0.4724, 0.1136, 0.6699], ["O", 0.0888, 0.8224, 0.8852], ["O", 0.5878, 0.6858, 0.679], ["O", 0.0052, 0.5133, 0.8905], ["N", 0.9256, 0.7874, 0.5505], ["N", 0.9796, 0.0592, 0.8834], ["Ga", 0.8738, 0.4231, 0.5795], ["O", 0.9791, 0.3248, 0.5497], ["Ga", 0.9746, 0.4377, 0.7313], ["Ga", 0.6285, 0.9755, 0.85], ["Ga", 0.3602, 0.4458, 0.7509], ["Ga", 0.8725, 0.0976, 0.5049], ["O", 0.4057, 0.048, 0.7758], ["O", 0.1499, 0.9058, 0.6851], ["Ga", 0.6188, 0.7653, 0.5735], ["O", 0.2781, 0.2876, 0.9178], ["Ga", 0.6394, 0.5707, 0.6413], ["O", 0.8942, 0.9186, 0.974], ["N", 0.2647, 0.018, 0.9319], ["Ga", 0.5199, 0.781, 0.9048], ["N", 0.4053, 0.0228, 0.5469], ["Ga", 0.9882, 0.2181, 0.6648], ["O", 0.0687, 0.7112, 0.7376], ["O", 0.2273, 0.8659, 0.7647], ["Ga", 0.8684, 0.9529, 0.6696], ["O", 0.5343, 0.688, 0.9497], ["O", 0.55, 0.8733, 0.8121], ["O", 0.561, 0.0769, 0.4771], ["Ga", 0.6971, 0.1642, 0.7817], ["Ga", 0.0549, 0.6712, 0.9065], ["N", 0.7575, 0.3035, 0.5903], ["O", 0.1495, 0.1005, 0.7597], ["O", 0.2027, 0.9852, 0.8436], ["O", 0.4118, 0.6565, 0.8134], ["O", 0.4239, 0.2982, 0.5513], ["Ga", 0.804, 0.8399, 0.5127], ["Ga", 0.6223, 0.3648, 0.7109], ["Ga", 0.5397, 0.6429, 0.7304], ["O", 0.6982, 0.4399, 0.6681], ["O", 0.4608, 0.2518, 0.8696], ["Ga", 0.0342, 0.9417, 0.8485], ["N", 0.3209, 0.7631, 0.5687], ["Ga", 0.0762, 0.883, 0.7382], ["O", 0.9297, 0.5539, 0.6118], ["Ga", 0.066, 0.4999, 0.6378], ["N", 0.5633, 0.629, 0.5429], ["N", 0.2381, 0.4364, 0.8462], ["O", 0.0716, 0.2876, 0.8981], ["Ti", 0.1639, 0.426, 0.9046], ["O", 0.752, 0.5355, 0.9324], ["O", 0.6067, 0.2311, 0.6805], ["Ga", 0.2293, 0.1993, 0.7228], ["O", 0.4023, 0.3681, 0.9822], ["O", 0.7756, 0.801, 0.7499], ["O", 0.6543, 0.4281, 0.848], ["Ti", 0.8043, 0.6517, 0.7659], ["O", 0.0484, 0.1431, 0.9638], ["O", 0.4874, 0.1557, 0.9595], ["Ga", 0.2377, 0.6169, 0.5904], ["N", 0.555, 0.9425, 0.8999], ["O", 0.1181, 0.9341, 0.6061], ["O", 0.5132, 0.9679, 0.6958], ["O", 0.9346, 0.9584, 0.7224], ["Ga", 0.9973, 0.1678, 0.7663], ["O", 0.6703, 0.3215, 0.7637], ["Ga", 0.313, 0.7288, 0.7748], ["Ga", 0.6104, 0.4513, 0.7957], ["O", 0.7236, 0.9191, 0.6514], ["Ga", 0.9738, 0.6342, 0.5196], ["Ga", 0.0961, 0.8075, 0.6431], ["O", 0.8464, 0.5325, 0.732], ["O", 0.8544, 0.1175, 0.7821], ["O", 0.7938, 0.6971, 0.4836], ["Ga", 0.6095, 0.5192, 0.8994], ["Ga", 0.1683, 0.6251, 0.7019], ["Ti", 0.8243, 0.9385, 0.7777], ["Ga", 0.4139, 0.6805, 0.5285], ["N", 0.8705, 0.3607, 0.969], ["O", 0.1187, 0.6536, 0.5523], ["N", 0.6374, 0.6086, 0.7781], ["Ga", 0.3293, 0.3036, 0.5064], ["O", 0.4996, 0.2015, 0.6185], ["Ga", 0.0272, 0.9343, 0.5566], ["O", 0.7751, 0.9248, 0.8293], ["Ga", 0.0152, 0.3131, 0.4934], ["Ti", 0.3121, 0.6163, 0.8602], ["N", 0.1438, 0.9297, 0.5136], ["N", 0.3521, 0.0332, 0.6313], ["Ga", 0.627, 0.3162, 0.6284], ["Ga", 0.2625, 0.0045, 0.7918], ["O", 0.3763, 0.1922, 0.7019], ["Ga", 0.1712, 0.1631, 0.9238], ["Ga", 0.6288, 0.2756, 0.8695], ["Ga", 0.442, 0.2925, 0.9293], ["O", 0.4516, 0.4067, 0.7957], ["O", 0.656, 0.1437, 0.8366], ["O", 0.0115, 0.3395, 0.6281], ["O", 0.1437, 0.1638, 0.6754], ["Ga", 0.1937, 0.0281, 0.648], ["O", 0.8733, 0.9544, 0.477], ["O", 0.1742, 0.4633, 0.9569], ["N", 0.908, 0.3854, 0.458], ["N", 0.8906, 0.102, 0.6453], ["O", 0.9058, 0.6626, 0.8073], ["Ti", 0.3739, 0.1551, 0.5839], ["O", 0.4556, 0.7775, 0.7446], ["O", 0.841, 0.5362, 0.5371], ["Ga", 0.8116, 0.1347, 0.5968], ["O", 0.7788, 0.1059, 0.9532], ["O", 0.2026, 0.6064, 0.9001], ["N", 0.6131, 0.5808, 0.4564], ["O", 0.3616, 0.9179, 0.4596], ["O", 0.0862, 0.484, 0.694], ["O", 0.2391, 0.3353, 0.7558], ["O", 0.9868, 0.6811, 0.9544], ["O", 0.8281, 0.2957, 0.8872], ["N", 0.1664, 0.6581, 0.6448], ["Ga", 0.8822, 0.4407, 0.9154], ["Ga", 0.449, 0.0129, 0.9357], ["Ga", 0.4918, 0.4604, 0.5574], ["O", 0.497, 0.476, 0.7197], ["Ga", 0.2866, 0.0152, 0.5017], ["O", 0.9747, 0.2748, 0.7224], ["O", 0.9936, 0.9146, 0.7946], ["Ga", 0.6846, 0.2668, 0.5372], ["O", 0.2967, 0.6963, 0.4862], ["Ti", 0.6848, 0.5636, 0.5066], ["Ga", 0.1969, 0.7804, 0.5275], ["N", 0.6567, 0.8727, 0.5338], ["O", 0.3421, 0.531, 0.5417], ["O", 0.9342, 0.8051, 0.6453], ["O", 0.6071, 0.6757, 0.8715], ["O", 0.5442, 0.4608, 0.6116], ["O", 0.9116, 0.0569, 0.5574], ["N", 0.0733, 0.583, 0.4757], ["Ga", 0.8794, 0.7126, 0.6017], ["Ga", 0.2435, 0.8943, 0.8908], ["O", 0.617, 0.4074, 0.5216], ["O", 0.669, 0.1158, 0.5595], ["O", 0.7194, 0.6777, 0.6085], ["N", 0.3485, 0.4128, 0.4608], ["O", 0.1897, 0.4595, 0.6018], ["Ga", 0.2235, 0.519, 0.489], ["Ga", 0.5148, 0.9405, 0.7574], ["Ga", 0.1446, 0.3732, 0.8058], ["Ga", 0.9317, 0.0428, 0.9376], ["Ga", 0.9591, 0.2145, 0.8655], ["Ga", 0.5656, 0.7127, 0.8185], ["O", 0.052, 0.4809, 0.779], ["O", 0.355, 0.7741, 0.8843], ["O", 0.4098, 0.896, 0.9774], ["O", 0.172, 0.3622, 0.5151], ["Ga", 0.1258, 0.3268, 0.5765], ["O", 0.0318, 0.2544, 0.8142], ["Ga", 0.746, 0.2644, 0.9444], ["N", 0.6086, 0.3411, 0.9236], ["Ga", 0.5731, 0.0119, 0.5278], ["Ga", 0.0584, 0.6421, 0.7912], ["O", 0.2189, 0.1956, 0.5813]]}, "definitions": "The barrier for holes is the channel's valence edge less the insulator's, and that for electrons is the insulator's conduction edge less the channel's. By our own rule, the glass's valence edge passes over one filled level for every 20 anions, which in oxides usually puts it 0.2 to 0.7 eV under the highest, and with nitrogen can put it further. Its conduction edge passes over up to as many empty levels that are spread over fewer than ten atoms.", "run_times": ["r²SCAN and HSE06 on the channel's crystal in our DFT code (8 atoms): 46 s on 16 vCPUs (Intel Xeon).", "melt, quench and vibrations of the glass with PET-MAD, 6 runs (123 atoms): 1,016 to 3,246 s each on 4 vCPUs (AMD EPYC, Intel Xeon).", "r²SCAN relaxation of the glass in our DFT code, 6 runs (123 atoms): 162 to 761 s each on 16 vCPUs (AMD EPYC, Intel Xeon).", "levels of the glass in our DFT code, once with HSE06 and twice with dielectric-dependent PBE0, 6 runs (123 atoms): 412 to 1,396 s each on 16 vCPUs (AMD EPYC, Intel Xeon).", "melt and quench of the insulator on the channel with PET-MAD, 10 runs (258 atoms): 1,329 to 2,389 s each on 16 vCPUs (AMD EPYC).", "r²SCAN relaxation of the stack in our DFT code, 10 runs (258 atoms): 232 to 903 s each on 16 vCPUs (AMD EPYC, Intel Xeon)."]}